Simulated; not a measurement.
{"formula": "Yb2OS2", "space_group": "P2_1/c", "property": "magnetic ground state among collinear orders", "method": {"name": "r²SCAN", "program": "dft", "known_error": "On compounds of Ce, Yb and the actinides in our tests, it told rightly whether a magnet has a net moment or is an antiferromagnet in 29 of 41, and gave moments to 30 of 43 that have no magnetic order. Its competing phases and elements may have used any of our builds. Put on one zero, their energies agreed within 0.13 meV per atom in nine of ten, but about one magnetic run in fifty ended in another state."}, "notes": ["The moments are spins alone, and a site's is that within a sphere whose radius is about 0.4 of its atom's shortest bond.", "A label such as Yb1 counts that element's sites, in the structure's order.", "The values with spin–orbit coupling rest on a further run, with no atom moved and the spins started along c. All the others leave it out.", "r²SCAN binds trivalent Yb too weakly, by about 0.6 eV for each Yb atom beyond its usual error, and divalent YbCl₂ by 0.4, in our tests against measurement. It also puts Yb's filled 4f levels too high, which narrows the gap of a compound of divalent Yb or closes it.", "r²SCAN can give a metal moments that are too large, or that the real one lacks, and can choose the wrong order."], "caution": "Some of these results are doubtful; see the notes after them.", "structure": {"cell": {"a": 8.224, "b": 6.862, "c": 6.682, "beta": 99.2}, "sites": [["Yb", "4e", 0.0701, 0.1431, 0.3169], ["Yb", "4e", 0.3561, 0.5533, 0.2527], ["O", "4e", 0.1164, 0.0887, 0.6476], ["S", "4e", 0.1787, 0.6332, 0.5757], ["S", "4e", 0.4269, 0.2256, 0.4708]], "relaxed_in": "r²SCAN", "starting_structure": "a calculated one from the Materials Project"}, "values": {"magnetic_order": "ferromagnetic", "kind_of_order_is_decided_in_this_method": false, "net_moment_μB_per_formula_unit": 2.0, "magnetisation_T": 0.25, "site_moments_μB": {"Yb1": 0.83, "Yb2": 0.77, "O": 0.06, "S1": 0.1, "S2": 0.18}, "with_spin_orbit": {"sizes_of_spin_moments_μB": {"Yb": 0.72, "S": 0.12}, "net_spin_moment_μB_per_formula_unit": 1.8}, "without_it_on_the_same_k_points": {"sizes_of_spin_moments_μB": {"Yb": 0.8, "S": 0.14}, "net_spin_moment_μB_per_formula_unit": 1.99}, "list_of_orders": [{"order": "parallel spins", "energy_meV_per_magnetic_atom": 0}, {"order": "spins opposed in all of the Yb1–Yb1 pairs at 3.48 Å, none of the Yb1–Yb2 pairs at 3.52 Å, none of the Yb2–Yb2 pairs at 3.82 Å, none of the Yb1–Yb2 pairs at 5.30 Å, none of the Yb2–Yb2 pairs at 5.34 Å and all of the Yb1–Yb2 pairs at 5.53 Å", "energy_meV_per_magnetic_atom": 0.6}, {"order": "spins opposed in none of the Yb1–Yb1 pairs at 3.48 Å, none of the Yb1–Yb2 pairs at 3.52 Å, all of the Yb2–Yb2 pairs at 3.82 Å, none of the Yb1–Yb2 pairs at 5.30 Å, none of the Yb2–Yb2 pairs at 5.34 Å and all of the Yb1–Yb2 pairs at 5.53 Å", "energy_meV_per_magnetic_atom": 1.3}, {"order": "spins opposed in all of the Yb1–Yb1 pairs at 3.48 Å, none of the Yb1–Yb2 pairs at 3.52 Å, all of the Yb2–Yb2 pairs at 3.82 Å, all of the Yb1–Yb2 pairs at 5.30 Å, all of the Yb2–Yb2 pairs at 5.34 Å and all of the Yb1–Yb2 pairs at 5.53 Å", "energy_meV_per_magnetic_atom": 3.5}]}, "ground_state": {"method": "r²SCAN", "program": "dft", "energy_above_hull_meV_per_atom": 55}, "notes_on_the_results": {"notes": ["By their coarse meshes of k-points, the list's energies can be several meV off.", "The polarisation is averaged over about 0.1 eV, and is negative since it favours the minority spin.", "The crystal's relaxation moved far from the starting structure.", "The magnetic order is undecided, since the lowest states are too close to rank with confidence. One of them has opposed spins and no net moment, and the values are for another. The pairs that S bridges at over 140° are Yb–S–Yb at 5.30 to 5.53 Å (143 to 152°).", "This is the lowest state found from 59 collinear starts. The list's distances and energies, per Yb, are from rougher runs with fewer k-points, on the structure relaxed from parallel spins. With the full k-points, and relaxed only where that promised a gain, the best other state lies 0.5 meV per Yb higher. The list leaves out further states, from +1.7 up.", "The majority spin has a gap of 3.45 eV, with the Fermi level within 0.05 eV of its lower edge.", "With an open 4f shell on Yb, the crystal may really have a gap: in our tests r²SCAN left none in NaYbS₂, to which HSE06 gave 2.2 eV."]}}